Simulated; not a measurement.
{"formula": "Ni2Si", "space_group": "Pnma", "property": "the formation energy and the cohesive energy", "method": {"name": "the RPA on formation and cohesion, starting from the crystal as relaxed in r²SCAN", "program": "VASP 6.6.1", "as_run": ["VASP calculated the energy by the RPA, with exact exchange, on r²SCAN's orbitals, for the structure that r²SCAN relaxed, and moved no atom."], "by_quantity": ["formation energy, cohesive energy: RPA"], "in_general": "Exact exchange plus correlation in the random-phase approximation (RPA), on r²SCAN's orbitals, for the relaxed crystal, its elements and most free atoms, without vibrations. It takes metals and magnets. In our tests it missed 41 measured formation enthalpies by 0.05 eV per atom on average, and r²SCAN by 0.07. Twelve light insulators' cohesive energies were 0.1 to 0.4 eV per atom below the measurements in Goldzak et al. (2022). VASP gives the exchange and correlation energies. In a second check, our DFT code repeats them for the crystal and most elements, but no free atom. Our own scripts combine and extrapolate runs with several cutoffs, k-meshes, boxes and frozen cores.", "caveats": ["The error is judged from the changes with the k-mesh and from tests against a second program. The cohesive energy's error also has an allowance for the free atoms, which is largest, and partly a guess, for an open d shell. Both errors leave out the RPA's own error.", "The RPA's orbitals, r²SCAN's and not PBEsol's, were chosen here partly because they matched measured energies and volumes slightly better, in tests that may have included this crystal."]}, "notes": ["VASP calculated the energy by the RPA, with exact exchange, on r²SCAN's orbitals, for the structure that r²SCAN relaxed, and moved no atom.", "The error is judged from the changes with the k-mesh and from tests against a second program. The cohesive energy's error also has an allowance for the free atoms, which is largest, and partly a guess, for an open d shell. Both errors leave out the RPA's own error. Between two forms of one formula the elements cancel, which usually leaves an error of 0.01 to 0.025 eV per atom. The calculations went as far as 36 k-points for Ni₂Si."], "values": {"formation_energy_by_the_RPA_in_eV_per_atom": -0.44, "cohesive_energy_by_the_RPA_in_eV_per_atom": 4.77}, "structure": {"cell": {"a": 4.935, "b": 3.698, "c": 7.006}, "sites": [["Ni", "4c", 0.042, 0.25, 0.2058], ["Ni", "4c", 0.1707, 0.25, 0.56], ["Si", "4c", 0.2102, 0.25, 0.8857]], "relaxed_in": "r²SCAN", "starting_structure": "a measured one from the Crystallography Open Database"}, "notes_on_the_results": {"notes": ["Formation energy by the RPA: −0.44 ± 0.04 eV per atom, from ferromagnetic fcc Ni (space group Fm-3m) and Si (space group Fd-3m), whose energies were found beforehand. r²SCAN makes the moments of metallic Ni too large, so the magnetic part of its energy is the RPA's on PBEsol's orbitals, which in VASP changes the metal's energy by only 0.001 eV for each Ni atom. Solid Ni and Si are as r²SCAN+rVV10 relaxed them.", "r²SCAN itself gives a formation energy of −0.529 eV per atom.", "Cohesive energy by the RPA: 4.77 ± 0.41 eV per atom, from free atoms, without zero-point motion. For comparison, it gives 4.3 ± 0.6 for ferromagnetic fcc Ni and 4.46 for Si, in eV per atom.", "r²SCAN itself gives a cohesive energy of 5.19 eV per atom."], "on_the_method": {"uncertainty_of_the_calculation": {"formation energy": "0.04 eV per atom", "cohesive energy": "0.41 eV per atom"}}}, "run_times": {"this_calculation": ["Choice of k-meshes: 1 s on 4 vCPUs (AMD EPYC).", "VASP, r²SCAN ground state (12 atoms, 2,592 k-points): 32 min on 16 vCPUs (AMD EPYC).", "VASP, RPA@r²SCAN total energy with its ground state (12 atoms, 6 k-points, 460 eV cutoff, all bands, 307 eV response cutoff): 33 min on 32 vCPUs (AMD EPYC).", "VASP, EXX@r²SCAN energy with its ground state, 2 runs (12 atoms, 16 k-points): 4.7 to 4.9 min each on 16 vCPUs (AMD EPYC).", "VASP, RPA@r²SCAN total energy at reduced cutoffs with its ground state (12 atoms, 6 k-points, 380 eV cutoff, bands to 220 eV, 150 eV response cutoff): 5.2 min on 16 vCPUs (AMD EPYC).", "VASP, RPA@r²SCAN total energy at reduced cutoffs with its ground state, 2 runs (12 atoms, 380 eV cutoff, bands to 220 eV, 150 eV response cutoff): 8.4 min (18 k-points) and 38 min (36 k-points) on 32 vCPUs.", "Together these used 54 vCPU-hours."]}}